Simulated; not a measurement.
{"formula": "BaCoIn4", "space_group": "Pmma", "property": "Bader charges", "method": {"name": "r²SCAN, with Bader's analysis of the density", "program": "our DFT code", "known_error": "In our tests on over 100 crystals, our DFT code's and VASP's mean charges of an element differed by 0.01 e in the median, and by about 0.3 e at most, in perchlorates, where our DFT code's match a calculation with all the electrons."}, "notes": ["Sites are numbered by element in the order of the structure's list, and are given only where an element's atoms differ by 0.05 e or more.", "A Bader charge is not an oxidation state: in a salt it's usually smaller, and in an alloy it also counts how the atoms share the space.", "Our own script averages the atoms' charges, and gives any maximum of the density on a bond between two like atoms of a non-metal or metalloid to those atoms.", "Electrons between the atoms, as in an electride, count as an atom's unless the density has a maximum there.", "The remaining notes are on the crystal's structure and ground state.", "r²SCAN puts the magnetic metals Cr, Fe and Co too low in energy beside many of their compounds, so one that has been made can seem unstable, most of all where that element is among its competing phases."], "caution": "The crystal's structure or ground state is in some doubt; see the notes after the results.", "values": {"mean_charges_e": {"Ba": 1.18, "Co": -0.5, "In": -0.17}, "charges_of_unlike_sites_e": {"In1": 0.04, "In2": -0.16, "In3": -0.28}, "mean_basin_volumes_Å3": {"Ba": 28.7, "Co": 17.1, "In": 26.5}}, "structure": {"cell": {"a": 8.6, "b": 4.341, "c": 8.121}, "sites": [["Ba", "2e", 0.25, 0, 0.4014], ["Co", "2e", 0.25, 0, 0.8327], ["In", "2a", 0, 0, 0], ["In", "2f", 0.25, 0.5, 0.0582], ["In", "4j", 0.0729, 0.5, 0.7165]], "relaxed_in": "r²SCAN", "starting_structure": "a calculated one from the Open Quantum Materials Database"}, "ground_state": {"method": "r²SCAN", "program": "our DFT code", "energy_above_hull_meV_per_atom": 163, "magnetic_order": "antiferromagnetic"}, "notes_on_the_results": {"notes": ["The remaining notes are on the crystal's structure and ground state.", "Only some starts reach its moments, and DFT often gives such a metal moments that the real one lacks, so this one's may not be real."]}, "run_times": {"this_property": ["Our DFT code, r²SCAN single point with Bader charges (24 atoms, 150 k-points, spin-polarised): 4.0 min on 16 vCPUs (Intel Xeon)."]}}